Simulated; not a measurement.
{"formula": "TaC", "space_group": "Fm-3m", "property": "lattice thermal conductivity", "of": {"temperature_K": 300}, "method": {"name": "the phonons' Boltzmann equation with three-phonon, four-phonon and isotope scattering but none by electrons, and wave-like tunnelling between branches, on forces from r²SCAN", "program": "The DFT code, phono3py 4.13 and FourPhonon 1.3, with our own scripts for the force constants", "known_error": "In our test on six metals, against the lattice's part in published calculations that have the electrons' scattering, three came within 15% and three were about 2 to 4 times too high, and four carbides and nitrides that we checked for their high values were 4 to 9 times too high."}, "notes": ["The conductivity is a mean over directions, for the perfect lattice as it is at 0 K, whether or not that survives to this temperature.", "The force constants were fitted to the forces in 72 randomly displaced supercells, without the long-range forces of Born charges, which need a gap.", "In r²SCAN the crystal has no gap, or one of under 0.1 eV. Heat that electrons carry, which is most of a good metal's, is left out, and so is their scattering of phonons. In our test, InAs, InSb and black phosphorus, whose calculated gaps are under 0.1 eV, came within 13% of their measured conductivities. Cu, TiC and θ-TaN came within 15% of the lattice's part in published calculations that have that scattering, but W was 4 times as high. Al was about 2 to 3.5 times as high as published even without it.", "The strongest bonds set the cubic forces' share, which says little of a loosely held atom.", "The carriers' medians are weighted by the heat that each mode carries, and that of the free path needn't be the product of the other two. These medians follow whichever modes still carry the heat, so more scattering can raise them.", "Branches are counted from the lowest at each wavevector.", "The phonons' mesh has 9,261 wavevectors, and a listed mode's share of the heat is that of all its equivalent wavevectors together. The modes nearest Γ also stand for the longer waves that the mesh misses, so their shares, and those of the lowest frequencies, depend on the mesh. The four-phonon rates are sampled at random, so the lifetime and share of a mode that is scattered mostly that way can be far off.", "The grains' walls are taken to scatter every phonon.", "The heat capacity and the diffusivity too are the vibrations' alone.", "The supercells' electrons are smeared by 0.2 eV, which weakens any anomaly that comes from the Fermi surface.", "Wavevectors q are in the reciprocal axes of the conventional cell.", "The values leave out spin–orbit coupling."], "caution": "Some of these results are doubtful; see the notes after them.", "structure": {"cell": {"a": 4.462}, "sites": [["Ta", "4a", 0, 0, 0], ["C", "4b", 0.5, 0.5, 0.5]], "relaxed_in": "r²SCAN", "starting_structure": "a measured one from the Crystallography Open Database"}, "values": {"conductivity_W_per_m_K": 150, "isotopically_pure_conductivity_W_per_m_K": 150, "conductivity_in_100_nm_grains_W_per_m_K": 46, "lattice_thermal_diffusivity_mm2_per_s": 54, "isochoric_heat_capacity_MJ_per_m3_K": 2.77, "heat_carriers": {"median_free_path_nm": 260, "median_speed_km_per_s": 2.3, "median_lifetime_ps": 100, "percent_of_heat_capacity_that_carries_half_the_heat": 4.5}, "frequency_below_which_heat_is_carried_cm-1": {"50%": 117, "90%": 150}, "percent_of_heat_by_frequency_cm-1": {"0 to 80": 10, "80 to 100": 17, "100 to 120": 29, "120 to 140": 24, "140 to 160": 16, "over 160": 4}, "percent_of_heat_by_branch": {"1": 25, "2": 39, "3": 34, "4": 1, "5": 1, "6": 0}, "modes_that_carry_the_most_heat": [{"branch": 3, "at": "q = (1/7, 1/7, 1/21)", "equivalent_wavevectors": 24, "frequency_cm-1": 93, "speed_km_per_s": 5.5, "lifetime_ps": 270, "percent_of_heat": 3.2}, {"branch": 3, "at": "q = (2/21, 2/21, 2/21)", "equivalent_wavevectors": 8, "frequency_cm-1": 73, "speed_km_per_s": 5.9, "lifetime_ps": 550, "percent_of_heat": 2.7}, {"branch": 3, "at": "q = (5/21, 1/7, 1/21)", "equivalent_wavevectors": 48, "frequency_cm-1": 119, "speed_km_per_s": 4.2, "lifetime_ps": 140, "percent_of_heat": 2.0}, {"branch": 3, "at": "q = (4/21, 2/21, 2/21)", "equivalent_wavevectors": 24, "frequency_cm-1": 102, "speed_km_per_s": 5.1, "lifetime_ps": 200, "percent_of_heat": 2.0}, {"branch": 3, "at": "q = (4/21, 2/21, 0)", "equivalent_wavevectors": 24, "frequency_cm-1": 95, "speed_km_per_s": 5.0, "lifetime_ps": 160, "percent_of_heat": 1.6}, {"branch": 2, "at": "q = (3/7, 1/7, 1/21)", "equivalent_wavevectors": 48, "frequency_cm-1": 108, "speed_km_per_s": 2.4, "lifetime_ps": 340, "percent_of_heat": 1.4}, {"branch": 3, "at": "q = (4/21, 4/21, 2/21)", "equivalent_wavevectors": 24, "frequency_cm-1": 123, "speed_km_per_s": 4.7, "lifetime_ps": 160, "percent_of_heat": 1.4}, {"branch": 2, "at": "q = (1/3, 5/21, 1/21)", "equivalent_wavevectors": 48, "frequency_cm-1": 102, "speed_km_per_s": 2.6, "lifetime_ps": 270, "percent_of_heat": 1.3}], "heat_capacity_weighted_anharmonic_linewidth_percent_of_frequency": 0.31, "cubic_forces_at_classical_thermal_displacements_percent_of_harmonic": 12, "four_phonon_percent_of_heat_carrying_phonons_scattering": 58, "tunnelling_percent_of_conductivity": 0}, "measured": ["Measured: thermal conductivity 22 W/(m K) (fcc).", "Measured: thermal conductivity 0.22 W/(cm K) (fcc B1, 298 K).", "Measured: thermal conductivity 22.19 W/(m K)."], "ground_state": {"method": "r²SCAN", "program": "dft", "energy_above_hull_meV_per_atom": 0, "magnetic_order": "none"}, "notes_on_the_results": {"notes": ["Its phonons live so long that scattering by electrons, which is left out, may well dominate. So the conductivity may be several times too high, and fall too fast with temperature.", "The conductivity would be 9% lower in the relaxation-time approximation.", "No value is given without four-phonon scattering, since it came out over three times as high or unphysical, as can happen where a mode has almost no three-phonon decay on the mesh.", "A separate calculation of its harmonic spectrum, by frozen waves, found no imaginary mode at its own wavevectors."]}, "run_times": {"this_property": ["Drawing of randomly displaced supercells: 1 s on 4 vCPUs (AMD EPYC).", "r²SCAN single point, 72 runs: from 4 s (18 atoms, 90 k-points) to 38 s (30 atoms, 147 k-points) on 16 vCPUs, summing to 18 min.", "r²SCAN single point, 4 runs: from 22 s to 24 s (both of those: 16 atoms, 96 k-points) on 4 vCPUs (AMD EPYC), summing to 93 s.", "phono3py and FourPhonon, phonon Boltzmann transport with three-phonon scattering and randomly sampled four-phonon processes, after a fit of force constants to given forces (2 atoms, 9,261 three-phonon q-points): 82 s on 16 vCPUs (Intel Xeon).", "Together these used 5.3 vCPU-hours."]}}